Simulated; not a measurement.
{"formula": "PdTe", "space_group": "R-3m", "property": "electric field gradients and quadrupole couplings", "method": {"name": "r²SCAN+rVV10", "program": "our DFT code", "known_error": "In our tests on 74 crystals, 83 quadrupole couplings of various elements lay typically 10% from the measured ones, and within 25% four times in five, though small ones can be far off."}, "notes": ["The gradients are for atoms at rest. Vzz is the tensor's principal value of largest size. A coupling is the size of eQVzz/h, for the isotope's tabulated quadrupole moment Q (Stone, IAEA, INDC(NDS)-0833, 2021).", "Spin–orbit coupling is left out, which can move the gradients at and beside Te. In our tests it moved some heavy elements' by next to nothing, and Bi's in Bi₂Se₃ by over half.", "The gradient at Pd is what is left of large parts that cancel. In our repeats of gradients over 0.3 × 10²¹ V/m² that passed our other checks, our DFT code's and VASP's sizes differed by over a quarter at 3 of 36 sites of Pd and 12 of 55 of Pt."], "caution": "Some of these results are doubtful; see the notes after them.", "structure": {"cell": {"a": 4.005, "c": 19.559}, "sites": [["Pd", "6c", 0, 0, 0.1314], ["Te", "6c", 0, 0, 0.4026]], "relaxed_in": "r²SCAN+rVV10", "starting_structure": "a calculated one from the Alexandria database"}, "values": {"sites": {"Pd": {"Vzz_1e21_V_per_m2": 0.54, "asymmetry": 0.0, "Vzz_axis": "along c", "isotope": "105Pd", "quadrupole_coupling_size_MHz": 8.65, "highest_NQR_line_MHz": 2.59}, "Te": {"Vzz_1e21_V_per_m2": -3.78, "asymmetry": 0.0}}}, "ground_state": {"method": "r²SCAN+rVV10", "program": "our DFT code", "energy_above_hull_meV_per_atom": 72, "magnetic_order": "none"}, "notes_on_the_results": {"notes": ["At Pd, a coarser mesh of k-points changes the gradient by 5%.", "By Löwdin's projections, Pd's d orbitals hold 9.27 electrons, and dxy + dx²−y² − (dxz + dyz)/2 − dz² is −0.09, with z along the axis of Vzz. These counts move charge from anions to cations, so they compare only between sites with like neighbours, and to about 0.03 electron. A positive imbalance makes Vzz more positive, but uneven p orbitals, which aren't counted, often outweigh it.", "At Te, a coarser mesh of k-points may change the gradient by up to a quarter, or by 0.04 × 10²¹ V/m² where it is small.", "The remaining notes are on the crystal's structure and ground state.", "Another structure of this formula, a measured one (COD 1538227) in space group P6_3/mmc, lies 58 meV per atom below the crystal."]}, "run_times": {"this_property": ["Our DFT code, r²SCAN+rVV10 single point with electric field gradients, 2 runs (4 atoms): 10 s (5,324 k-points) and 18 s (10,976 k-points) on 16 vCPUs (AMD EPYC).", "Our DFT code, r²SCAN+rVV10 single point (4 atoms, 2,704 k-points): 26 s on 4 vCPUs (AMD EPYC).", "Together these used 9.2 vCPU-minutes."]}}